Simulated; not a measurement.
{"formula": "Ba2ZnBi2", "space_group": "Ibam", "property": "point defect", "of": {"defect": "La on Ba's site"}, "method": {"name": "HSE06 supercell at one k-point, with the atoms held where r²SCAN+rVV10 left them after a search in PBEsol, and corrected for its size", "program": "VASP 6.6.1, with our DFT code for the band gap and the permittivities, and pydefect 0.10.1 for the correction"}, "notes": ["Charges from +1 to −1 were calculated, in a supercell of 50 atoms whose images lie 13.4 Å apart. There, at one mean-value k-point, away from Γ, VASP relaxed ten defect structures with PBEsol, and then, with r²SCAN+rVV10, the best at each charge that the defect held. A relaxation stops, often at its first step in the second functional, once it is predicted to gain under 4 meV more in the first or 8 meV in the second, and that gain is counted. One that runs out of steps may have up to 50 meV left. The size correction (after Kumagai and Oba) uses a static permittivity of 17 to 26 by axis.", "Only the nearest neighbours are listed, so longer bonds may be left out.", "A shallow level's depth isn't the hybrid's own, since the model takes its mass and permittivity from the study in r²SCAN.", "The remaining notes are on the crystal's structure and ground state.", "Without spin–orbit coupling, the gap in r²SCAN+rVV10 of a compound of Pb, Bi or Po can be far wider than the real one, as it is in PbTe and Bi₂Te₃.", "With spin–orbit coupling a gap in r²SCAN+rVV10 is usually too narrow, so it needn't be nearer the real one than the gap without."], "caution": "Some of these results are doubtful; see the notes after them.", "structure": {"cell": {"a": 7.299, "b": 14.372, "c": 7.096}, "sites": [["Ba", "8j", 0.207, 0.3647, 0], ["Zn", "4a", 0, 0, 0.25], ["Bi", "8j", 0.2088, 0.1129, 0]], "relaxed_in": "r²SCAN+rVV10", "starting_structure": "a measured one from the Crystallography Open Database"}, "values": {"host_band_gap_eV": 0.55, "stable_charges": [1, 0], "transition_levels": [{"charges": "+1/0", "above_valence_band_eV": 0.53, "below_conduction_band_eV": 0.02, "kind": "shallow donor"}]}, "ground_state": {"method": "r²SCAN+rVV10", "program": "our DFT code", "energy_above_hull_meV_per_atom": 0, "magnetic_order": "none"}, "notes_on_the_results": {"notes": ["VASP then ran HSE06 on two of the defect's structures and on the perfect cell, with the atoms held. Those are the states that were stable in r²SCAN or might become so, with any other spin that lay lowest in PBEsol but that neither of the two could hold, and the hybrid hasn't tested any other charge. The valence-band top is the perfect cell's highest level, moved by r²SCAN's step from its k-point to the true top, and the gap of 0.6 eV is HSE06's by our DFT code. Spin–orbit coupling is left out, and may narrow that gap by up to about 1 eV.", "As the Fermi level rises through the gap, the defect's charge goes from +1 to 0. (+1/0) is shallow: no deeper state of its electron was found, and a hydrogen-like model with a calculated band mass of 0.61 free-electron masses binds it by roughly 0.02 eV. No negative state was found to be stable in the gap.", "Counting from the valence-band top, the study from r²SCAN+rVV10's energies, in the same gap, has (+1/0) shallow, about 0.02 eV from the conduction-band bottom by a hydrogen-like model.", "At a charge of +1, it has 2 Zn at 3.27 Å and 6 Bi at 3.41 to 3.57 Å, where Ba had 2 Zn at 3.39 Å and 6 Bi at 3.62 to 3.68 Å.", "Where La has a partly filled d or f shell, its levels are less sure, since its structures and spins come from semilocal functionals, and a hybrid too can misplace such a shell. At a charge of −1 the extra electrons spread widely from each of the search's usual starting structures that settled in PBEsol, whose conduction band lies too low. So four distorted starting structures were relaxed again at a k-point where that band lies 0.05 eV higher. None gave a settled structure with those electrons localised in the gap. A DX centre isn't ruled out.", "The remaining notes are on the crystal's structure and ground state.", "Spin–orbit coupling takes the ground state's density of states at the Fermi level from 0.00 to 0.07 per eV per atom."], "on_the_method": {"known_error": "Twenty donors' levels were 0.13 eV from measured ones on average, but the eight deeper than 0.1 eV were 0.3 off and the worst 1.2."}}, "run_times": {"this_property": ["Our DFT code, r²SCAN single point, 2 runs (10 atoms): 9 s (32 k-points) and 12 s (120 k-points) on 4 vCPUs (AMD EPYC).", "Our DFT code, r²SCAN single point with band energies (10 atoms, 72 k-points, bands at 80 k-points): 10 s on 16 vCPUs (AMD EPYC).", "Our DFT code, r²SCAN single point with band energies (10 atoms, 72 k-points, bands at 22 k-points): 17 s on 4 vCPUs (AMD EPYC).", "Our DFT code, HSE06 single point with band energies (10 atoms, 48 k-points, bands at 2 k-points): 96 s on 16 vCPUs (Intel Xeon).", "Our DFT code, r²SCAN single point with band energies (10 atoms, 48 k-points, bands at 4 k-points): 13 s on 4 vCPUs (Intel Xeon Platinum 8488C).", "Our DFT code, r²SCAN DFPT Γ-point phonons, permittivity and Born charges with their ground state (10 atoms, 120 k-points, 7×7×7 k-mesh for the density and further k-points of its own for the field's response): 11 s on one H100 GPU.", "pydefect, finite-size charge corrections, 11 runs: 2 to 4 s each on 4 vCPUs, summing to 27 s.", "Its runs, timed or not, include those on the perfect crystal, and the semilocal search for the defect's structures."]}}